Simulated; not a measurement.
{"material": "Pm-3m RuAl(100) on Pnma MoGe₂(001)", "family": "joints between two conductors", "design": {"substrate": "MoGe2", "film": "RuAl", "fit": 1}, "method": "One abrupt interface between two stoichiometric slabs in vacuum, at 0 K, with the film strained to the substrate. Indices are on the axes of each space group's standard setting. Each crystal was relaxed beforehand in r²SCAN+rVV10 in VASP. The learned potential PET-MAD ranked its faces and endings, and with D3 chose the arrangement, and but for magnetic metals and some other magnets set the film's thinning and inner displacements and each slab's far face, which DFT holds as they are. r²SCAN+rVV10 in our DFT code (PAW, 480 eV, dipole correction) relaxed up to 6 Å on each side of the interface, and the same atoms of each slab alone, for up to three pairs of endings. The values are those of the pair with the highest work of separation less the cost of its two cuts, which is the potential's less what the bare slabs gain in DFT.", "check_against_measurements": {"summary": "The works were compared with published values for 30 pairs. The 6 pairs of solid elements, whose values rest on estimated surface energies, were 0.27 J/m² off (root mean square), but the 24 of a metal on a carbide, nitride or boride, mostly measured as liquid drops and then raised by 28% (the median by which the solid metals' calculated surface energies exceed their liquids' measured surface tensions), were 1.3 J/m² too high on average, and their differences hardly beat predicting none (1.15 against 1.26 J/m²). The work functions of 41 faces, nearly all of elements, were 0.31 eV off, and 0.11 eV too low on average. Works between other compounds, and the distance, are unchecked. About a fifth of the library was added after this comparison: most of its magnets, ordered alloys and semimetals, every crystal of over 24 atoms, and those with Pr, Nd or a noble gas.", "properties": {"work of separation": {"bar": "missed, with an error in a change of 1.18 J/m², against a bar of 0.45 and 1.44 for predicting no change", "least_change_taken_as_resolved": "1.45 J/m²"}, "contact potential": {"bar": "missed, with an error in a change of 0.41 eV, against a bar of 0.30 and 0.82 for predicting no change", "least_change_taken_as_resolved": "0.45 eV"}}}, "warnings": ["Nothing tests how far the two crystals would react in time, or whether this interface could be grown. Other faces, endings or oxygen contents can give very different values."], "caution": "Some of these results are doubtful; see the notes after them.", "substrate": {"formula": "MoGe2", "space_group": "Pnma", "lattice_lengths_A": [6.334, 3.451, 8.56], "face": "(001)", "cells_in_the_ending": 1, "outer_planes_before_relaxing": "Ge, Mo at 0.3 Å, Mo at 1.7 Å, Ge at 2.0 Å", "on_the_relaxed_bare_face": "each element's outermost atom lies at a depth of 0.0 Å for Ge and 0.3 Å for Mo", "bare_work_function_eV": 4.3}, "film": {"formula": "RuAl", "space_group": "Pm-3m", "lattice_lengths_A": [2.979, 2.979, 2.979], "face": "(100)", "cells_in_the_ending": 1, "outer_planes_before_relaxing": "Ru, Al at 1.5 Å, Ru at 3.0 Å", "on_the_relaxed_bare_face": "each element's outermost atom lies at a depth of 0.0 Å for Ru and 1.4 Å for Al", "note": "The lattice lengths are the unstrained crystal's, and the bare levels the strained film's.", "bare_work_function_eV": 4.45}, "fit": "5 cells of RuAl(100) on 2 of MoGe₂(001), with [02-1] along [100], in 43.7 Å² and 76 atoms; the film is strained by +3.6% and −4.9% in the plane and +1.3% along its normal", "values": {"work_of_separation_J_per_m2": 5.65, "shortest_distance_across_A": 2.37, "contact_potential_eV": 0.15}, "standard_errors": {}, "definitions": {"work_of_separation_J_per_m2": "The energy to part the interface into two relaxed slabs, with the film still strained.", "shortest_distance_across_A": "The shortest distance between an atom of the substrate and one of the film.", "contact_potential_eV": "The film's work function less the substrate's, on the bare faces that join."}, "search": ["the learned potential PET-MAD, with D3's dispersion, relaxed 32 placings of 4 pairs of endings, and has a work of separation of 5.74 J/m² for this one", "MoGe₂ ends, before relaxing and in one cell of its face, in Ge, Mo at 0.3 Å, Mo at 1.7 Å, Ge at 2.0 Å", "RuAl ends, before relaxing and in one cell of its face, in Ru, Al at 1.5 Å, Ru at 3.0 Å"], "other_endings": ["in the same DFT with MoGe₂ ending in Ge, Ge at 0.7 Å, Ge at 1.5 Å, Mo at 1.8 Å, which ranks 0.33 J/m² behind: contact potential −0.88 eV and work of separation 5.21 J/m², with a bare work function of 5.33 eV for MoGe₂ and Ru–Ge nearest across (its joined cell's furthest atom, of Ge, moved 1.15 Å)"], "bonding": "shortest distance across 2.37 Å (Ru–Ge, the film's atom first); contacts within 1.17 times their covalent radii and 0.7 Å of both atoms' shortest: Ru–Ge 27.4 per nm² at 2.37–2.92 Å, Ru–Mo 22.9 per nm² at 2.50–3.14 Å, Al–Mo 4.6 per nm² at 3.17–3.18 Å", "structure": {"cell_A": [[0.0, 6.334, 0.0], [-6.903, 0.0, 0.0], [0.0, 0.0, 38.4]], "symbols": "Ge Ge Ge Mo Mo Ge Ge Ge Ge Mo Mo Ge Ge Ge Ge Mo Mo Ge Ge Ge Ge Mo Mo Ge Ge Ge Ge Mo Mo Ge Ge Ge Ge Mo Mo Ge Al Ru Al Ru Al Ru Al Ru Al Ru Al Ru Al Ru Al Ru Al Ru Al Ru Al Ru Al Ru Al Ru Al Ru Al Ru Al Ru Al Ru Al Ru Al Ru Al Ru", "substrate_atoms": 36, "positions_from_the_learned_potential_A": [[-2.58, 5.47, 7.21], [-0.85, 0.85, 7.97], [-2.59, 2.87, 9.0], [-0.86, 4.8, 9.22], [-0.86, 1.59, 10.51], [-2.59, 5.93, 10.84], [-0.86, 4.04, 11.66], [-2.59, 2.31, 12.35], [-0.86, 0.4, 13.14], [-2.59, 4.75, 13.48], [-2.59, 1.57, 14.81], [-0.85, 3.57, 15.17], [-2.51, 5.58, 15.97], [-0.75, 1.06, 16.84], [-2.75, 2.76, 17.2], [-0.84, 4.72, 17.76], [-1.38, 2.59, 19.31], [-2.62, 5.39, 19.51], [-6.03, 5.47, 7.21], [-4.31, 0.85, 7.97], [-6.04, 2.87, 9.0], [-4.31, 4.8, 9.22], [-4.31, 1.59, 10.51], [-6.04, 5.93, 10.84], [-4.31, 4.04, 11.66], [-6.04, 2.31, 12.35], [-4.31, 0.4, 13.14], [-6.04, 4.75, 13.48], [-6.05, 1.55, 14.81], [-4.34, 3.58, 15.17], [-6.05, 5.43, 15.98], [-4.41, 0.88, 16.71], [-5.79, 3.73, 19.34], [-4.24, 4.77, 17.78], [-4.07, 1.47, 19.21], [-6.72, 0.18, 19.33], [-2.75, 5.23, 31.19], [-4.82, 5.86, 29.89], [-2.75, 5.23, 28.34], [-4.82, 5.86, 26.87], [-2.75, 5.23, 25.37], [-4.81, 5.86, 23.86], [-2.75, 5.24, 22.46], [-4.8, 5.82, 20.76], [-6.89, 0.17, 31.19], [-2.06, 0.8, 29.89], [-6.89, 0.16, 28.34], [-2.06, 0.8, 26.87], [-6.89, 0.17, 25.38], [-2.06, 0.81, 23.88], [-6.87, 0.14, 22.46], [-2.07, 0.85, 20.92], [-1.37, 2.7, 31.19], [-3.44, 3.33, 29.89], [-1.37, 2.7, 28.34], [-3.44, 3.33, 26.87], [-1.37, 2.7, 25.38], [-3.45, 3.32, 23.85], [-1.38, 2.74, 22.42], [-3.46, 3.36, 20.77], [-5.51, 3.97, 31.19], [-0.68, 4.6, 29.89], [-5.51, 3.96, 28.34], [-0.68, 4.6, 26.87], [-5.5, 3.97, 25.37], [-0.68, 4.6, 23.89], [-5.53, 3.96, 22.43], [-0.68, 4.62, 20.84], [-4.13, 1.43, 31.19], [-6.2, 2.06, 29.89], [-4.13, 1.43, 28.34], [-6.2, 2.06, 26.87], [-4.13, 1.43, 25.37], [-6.2, 2.06, 23.87], [-4.13, 1.42, 22.38], [-6.22, 1.99, 20.89]], "relaxed_positions_A": [[-2.58, 5.47, 7.21], [-0.85, 0.85, 7.97], [-2.59, 2.87, 9.0], [-0.86, 4.8, 9.22], [-0.86, 1.59, 10.51], [-2.59, 5.93, 10.84], [-0.86, 4.04, 11.66], [-2.59, 2.31, 12.35], [-0.86, 0.4, 13.14], [-2.59, 4.75, 13.48], [-2.6, 1.6, 14.81], [-0.86, 3.57, 15.17], [-2.5, 5.62, 15.97], [-0.74, 1.2, 16.82], [-2.81, 2.8, 17.21], [-0.84, 4.61, 17.76], [-1.27, 2.41, 19.24], [-2.57, 5.23, 19.53], [-6.03, 5.47, 7.21], [-4.31, 0.85, 7.97], [-6.04, 2.87, 9.0], [-4.31, 4.8, 9.22], [-4.31, 1.59, 10.51], [-6.04, 5.93, 10.84], [-4.31, 4.04, 11.66], [-6.04, 2.31, 12.35], [-4.31, 0.4, 13.14], [-6.04, 4.75, 13.48], [-6.06, 1.57, 14.8], [-4.34, 3.61, 15.17], [-6.1, 5.46, 15.96], [-4.44, 0.94, 16.67], [-5.7, 3.6, 19.3], [-4.29, 4.94, 17.78], [-3.99, 1.35, 19.21], [-6.59, 0.02, 19.29], [-2.69, 5.11, 31.21], [-4.76, 5.74, 29.92], [-2.69, 5.11, 28.36], [-4.76, 5.74, 26.89], [-2.69, 5.1, 25.39], [-4.75, 5.73, 23.88], [-2.67, 5.1, 22.46], [-4.72, 5.67, 20.8], [-6.83, 0.04, 31.21], [-2.0, 0.67, 29.92], [-6.83, 0.04, 28.36], [-2.0, 0.67, 26.89], [-6.82, 0.04, 25.4], [-1.99, 0.69, 23.9], [-6.8, 0.0, 22.45], [-2.0, 0.71, 20.93], [-1.31, 2.58, 31.21], [-3.38, 3.21, 29.92], [-1.31, 2.57, 28.36], [-3.38, 3.21, 26.89], [-1.3, 2.58, 25.4], [-3.38, 3.19, 23.87], [-1.3, 2.62, 22.42], [-3.38, 3.21, 20.79], [-5.45, 3.84, 31.21], [-0.62, 4.47, 29.92], [-5.45, 3.84, 28.36], [-0.62, 4.47, 26.89], [-5.45, 3.84, 25.39], [-0.62, 4.48, 23.9], [-5.47, 3.82, 22.42], [-0.6, 4.47, 20.81], [-4.07, 1.31, 31.21], [-6.14, 1.94, 29.92], [-4.07, 1.31, 28.36], [-6.14, 1.94, 26.89], [-4.08, 1.3, 25.39], [-6.13, 1.93, 23.88], [-4.07, 1.28, 22.38], [-6.14, 1.85, 20.86]], "largest_force_eV_per_A": 0.051}, "notes_on_the_results": {"warnings": ["The joined cell has rearranged, moving an atom of Ge in MoGe₂ by 2.1 Å, and another search could end elsewhere.", "Alone, the slab of MoGe₂ has rearranged, moving an atom of Ge by 1.4 Å. Its bare levels are that slab's, and the work is measured against it."]}, "run_times": ["structure search with the learned potential PET-MAD and D3 (76 atoms): 250 s on 16 vCPUs (AMD EPYC).", "r²SCAN+rVV10 relaxation of a slab in our DFT code, 5 runs (36 to 76 atoms): 78 to 167 s each on 16 vCPUs (AMD EPYC, Intel Xeon).", "r²SCAN+rVV10 single point of a slab in our DFT code, 5 runs (36 to 76 atoms): 48 to 164 s each on 16 vCPUs (AMD EPYC)."]}